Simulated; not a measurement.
{"formula": "BaAl2P2", "space_group": "P2_1/c", "property": "electric field gradients and quadrupole couplings", "method": {"name": "r²SCAN", "program": "dft", "known_error": "In our tests on 74 crystals, 83 quadrupole couplings of various elements lay typically 10% from the measured ones, and within 25% four times in five, though small ones can be far off."}, "notes": ["The gradients are for atoms at rest. Vzz is the tensor's principal value of largest size. A coupling is the size of eQVzz/h, for the isotope's tabulated quadrupole moment Q (Stone, IAEA, INDC(NDS)-0833, 2021). A site's number counts its element's sites in the structure's order.", "The remaining notes are on the crystal's structure and ground state.", "The gap in r²SCAN is typically 20 to 30% too narrow, by our tests."], "caution": "Some of these results are doubtful; see the notes after them.", "structure": {"cell": {"a": 7.476, "b": 9.712, "c": 7.412, "beta": 115.18}, "sites": [["Ba", "4e", 0.0818, 0.0985, 0.2741], ["Al", "4e", 0.4373, 0.7131, 0.8788], ["Al", "4e", 0.4428, 0.0057, 0.769], ["P", "4e", 0.2388, 0.6797, 0.0613], ["P", "4e", 0.298, 0.1179, 0.9655]], "relaxed_in": "r²SCAN", "starting_structure": "a guess, made by putting other elements into another crystal's structure, and relaxing or resizing it with learned potentials"}, "values": {"sites": {"Ba": {"Vzz_1e21_V_per_m2": -3.91, "asymmetry": 0.73, "isotope": "137Ba", "quadrupole_coupling_size_MHz": 22.3, "highest_NQR_line_MHz": 12.1}, "Al1": {"Vzz_1e21_V_per_m2": -1.96, "asymmetry": 0.19, "Vzz_axis": "towards a neighbouring Al", "isotope": "27Al", "quadrupole_coupling_size_MHz": 6.95, "highest_NQR_line_MHz": 2.07}, "Al2": {"Vzz_1e21_V_per_m2": -2.02, "asymmetry": 0.11, "Vzz_axis": "at 55° to its shortest bond (to P)", "isotope": "27Al", "quadrupole_coupling_size_MHz": 7.16, "highest_NQR_line_MHz": 2.14}, "P1": {"Vzz_1e21_V_per_m2": 1.97, "asymmetry": 0.92}, "P2": {"Vzz_1e21_V_per_m2": -1.78, "asymmetry": 0.79}}}, "ground_state": {"method": "r²SCAN", "program": "dft", "energy_above_hull_meV_per_atom": 19, "magnetic_order": "none"}, "notes_on_the_results": {"notes": ["By Löwdin's projections, Al1's p orbital along the axis of Vzz holds 0.75 electrons, and the two across it 0.57 each on average; Al2's p orbital along the axis of Vzz holds 0.75 electrons, and the two across it 0.56 each on average. These counts move charge from anions to cations, so they compare only between sites with like neighbours, and to about 0.03 electron. In our tests an imbalance of under 0.2 electron followed the gradient poorly.", "Where the asymmetry is near 1, Vzz's sign and axis say little.", "The remaining notes are on the crystal's structure and ground state.", "Learned potentials relaxed some other structures of this formula and put them higher, and DFT didn't calculate them, so one may still be lower."]}, "run_times": {"this_property": ["r²SCAN single point with electric field gradients (20 atoms, 90 k-points): 9 s on 16 vCPUs (AMD EPYC).", "r²SCAN single point (20 atoms, 90 k-points): 11 s on 16 vCPUs (AMD EPYC).", "Together these used 5.3 vCPU-minutes."]}}